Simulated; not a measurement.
{"formula": "WO3", "space_group": "P2_1/c", "property": "a dopant's or impurity's charge states, levels and formation energy", "of": {"defect": "Mo on W's site"}, "series": ["Guests on W's site in WO3 (P2_1/c)", "Mo on W's site in different crystals"], "results": {"r²SCAN": {"method": {"name": "r²SCAN supercell at one k-point, searched from several starting structures in PBEsol, corrected for its size, and set against HSE06's band edges, with the energies of the states that are stable or nearly so from a larger supercell of 160 atoms", "program": "VASP 6.6.1 for the supercells and the alignment of the band edges, and our DFT code for the host's permittivities, gap in HSE06 and competing phases, with our own scripts for the search, the relaxations and the size correction", "known_error": "As it's run here, against 33 measured levels of 4d and 5d metals on a site (21 in Si or Ge), this method was 0.18 eV off on average, or 14% of the gap (35% at worst), and mostly too high, where guessing mid-gap is 26% off. Any that it didn't find in the gap (5) count as at its edge. That passed our mark. The tests of the method as it's run here weren't blind: the calculation, and our rules for which values count, were refined after results on those cases had been seen, though nothing was fitted to them. Formation energies were checked only for 8 interstitial 3d metals in Si, and were 0.43 eV (16%) from measured ones on average, and mostly too low.", "formation_energies": "They are VASP's, all raised by 0.42 eV, which is our DFT code's difference from it on single points at a charge of 0, each with its own elements. That is because VASP's PAW files here are lighter. The codes' difference can change with the guest's valence and bonds, so at another charge most of that shift may not apply."}, "values": {"host_band_gap_in_HSE06_eV": 3.1, "stable_charges": [2, 0, -2], "transition_levels": [{"charges": "+2/0", "above_valence_band_eV": 0.65, "below_conduction_band_eV": 2.46}, {"charges": "0/-2", "above_valence_band_eV": 2.87, "below_conduction_band_eV": 0.24}], "formation_energy_with_fermi_level_at_valence_band_top_eV": {"+2": -1.22, "0": 0.07, "-1": 3.09, "-2": 5.8}, "formation_energy_with_fermi_level_in_mid_gap_eV": 0.07, "growth_for_these_energies": {"favours_the_defect": "most", "chemical_potentials_from_elements_at_0_K_eV": {"Mo": -4.98, "W": -5.96}, "in_equilibrium_with": ["solid MoO₃ from the Materials Project"]}, "unpaired_electrons": {"+2": 0, "0": 0, "-2": 2}, "further_charges_may_be_stable": true}, "bader_charges": {"method": "Bader's partition of r²SCAN's density in our DFT code, on VASP's structures and spins, in units of e. They are usually much smaller than formal charges.", "by_the_cell's_charge": {"+2": {"guest": 2.88, "atom_that_it_replaces": 3.18, "nearest_neighbours": [{"element": "O", "count": 6, "mean_charge": -0.84, "in_the_perfect_crystal": -1.06}]}, "0": {"guest": 2.92, "atom_that_it_replaces": 3.18, "nearest_neighbours": [{"element": "O", "count": 5, "mean_charge": -1.01, "in_the_perfect_crystal": -1.07}]}, "−2": {"guest": 2.83, "atom_that_it_replaces": 3.18, "nearest_neighbours": [{"element": "O", "count": 5, "mean_charge": -1.05, "in_the_perfect_crystal": -1.07}]}}}, "second_code": {"method": "Our DFT code repeated the stable states in r²SCAN as single points on VASP's structures and spins, with its own PAW files and its own energies of the elements. It then searched each for a lower electronic state, with the spin free and the atoms held. The structures, the band edges, any change in a larger supercell and any hydrogen-like estimate are taken from the first calculation, so those aren't checked.", "levels_above_valence_band": {"(+2/0)": {"VASP_eV": 0.65, "dft_eV": 0.69, "difference_as_percent_of_the_gap": 1.5}, "(0/−2)": {"VASP_eV": 2.87, "dft_eV": 2.85, "difference_as_percent_of_the_gap": -0.4}}, "formation_energy_from_the_elements_in_mid_gap": {"dft_eV": 1.05, "difference_as_percent": 66.5}, "search_by_charge": {"+2": "It found no state more than 0.05 eV lower.", "0": "It found no state more than 0.05 eV lower.", "−2": "It found no state more than 0.05 eV lower."}}}, "HSE06": {"method": {"name": "HSE06 supercell at one k-point, with the atoms relaxed from where r²SCAN left them after a search in PBEsol, and corrected for its size, with r²SCAN's changes of energy in a larger supercell of 160 atoms", "program": "Our DFT code, after the semilocal runs in VASP 6.6.1, with our own scripts for the search, the relaxations and the size correction", "known_error": "As it's run here, against 33 measured levels of 4d and 5d metals on a site (21 in Si or Ge), this method was 0.12 eV off on average, or 10% of the gap (32% at worst), and mostly too high, where guessing mid-gap is 26% off. Any that it didn't find in the gap (6) count as at its edge. That passed our mark. The tests of the method as it's run here weren't blind: the calculation, and our rules for which values count, were refined after results on those cases had been seen, though nothing was fitted to them."}, "values": {"host_band_gap_eV": 3.17, "stable_charges": [0, -1, -2], "further_charges_may_be_stable": true, "transition_levels": [{"charges": "0/-1", "above_valence_band_eV": 2.69, "below_conduction_band_eV": 0.47}, {"charges": "-1/-2", "above_valence_band_eV": null, "below_conduction_band_eV": null}]}}, "DD-RSH-CAM": {"method": {"name": "DD-RSH-CAM supercell at one k-point, with the atoms relaxed from where r²SCAN left them after a search in PBEsol, and corrected for its size, with r²SCAN's changes of energy in a larger supercell of 160 atoms", "program": "Our DFT code, after the semilocal runs in VASP 6.6.1, with our own scripts for the search, the relaxations and the size correction", "known_error": "As it's run here, against 31 measured levels of 4d and 5d metals on a site (21 in Si or Ge), this method was 0.17 eV off on average, or 13% of the gap (32% at worst), and mostly too high, where guessing mid-gap is 25% off. Any that it didn't find in the gap (6) count as at its edge. That passed our mark. It gave no value for 2 more. The tests of the method as it's run here weren't blind: the calculation, and our rules for which values count, were refined after results on those cases had been seen, though nothing was fitted to them."}, "values": {"host_band_gap_eV": 3.86, "stable_charges": [0, -1, -2], "further_charges_may_be_stable": true, "transition_levels": [{"charges": "0/-1", "above_valence_band_eV": 3.05, "below_conduction_band_eV": 0.81}, {"charges": "-1/-2", "above_valence_band_eV": 3.14, "below_conduction_band_eV": 0.72, "doubt": "One of its states may have a widely spread carrier, so it is less sure"}]}}}, "formation_energy_from_the_elements_in_mid_gap": {"about": "The guest comes from its element at 0 K, and any atom that it replaces returns to its own, so no compound limits their chemical potentials. The Fermi level is in the middle of HSE06's gap, and each method has its own lowest charge there. The elements have r²SCAN's structures and magnetic orders in each method, but for weak moments and moves worth under 0.05 eV, and any change that r²SCAN found in a larger supercell is added in each. Unless it's noted otherwise, the r²SCAN and rev-vdW-DF2 values are VASP's, shifted by our DFT code's difference from it on single points in r²SCAN. The HSE06 value comes from the same code and supercells as its levels, with no dispersion forces. The rev-vdW-DF2 value comes from single points in VASP on r²SCAN's structures and spins, at each charge within 0.5 eV of the lowest in r²SCAN. HSE06's and rev-vdW-DF2's formation energies haven't been checked against measurements. HSE06's value rests on elemental Mo and W, and a hybrid is poorly suited to a metal with partly filled d bands. The shift of VASP's values is 0.42 eV upwards.", "r²SCAN": {"program": "VASP, shifted towards our DFT code", "charge": 0, "energy_eV": 1.05}, "HSE06": {"program": "our DFT code", "charge": 0, "energy_eV": 1.08, "by_charge_with_fermi_level_at_valence_band_top_eV": {"0": 1.08, "−1": 3.77}}, "rev-vdW-DF2": {"program": "VASP, shifted towards our DFT code", "charge": 0, "energy_eV": 0.98}, "agreement": {"on_the_sign": "they agree", "spread_eV": 0.1, "spread_as_percent_of_the_mean_size": 10}}, "explaining_quantities": {"about": "These are for the first supercell, and the charges that came out stable, except those whose energy is only an estimate. Each functional relaxes from the last one's structure, and stops once it's predicted to gain under 8 meV more (16 in r²SCAN, after its first step), so distances may be a few hundredths of an Å off its own minimum, or still the last one's. One k-point can split bonds that should be equal, by as much as 6% for a soft centre in a narrow gap, and so a splitting of that size doesn't show a real distortion. A guest's move off its site may be false too. Orbitals are Kohn–Sham ones at the supercell's one k-point, which misses the band edges, and count from that functional's own valence-band top with no correction for the cell's charge, so they aren't transition levels. The nearest atoms needn't all be bonded.", "host_band_edges_on_r²SCAN's_structure_with_the_mean_potentials_aligned": {"r²SCAN": {"valence_band_top_eV": 0.0, "conduction_band_bottom_eV": 2.1}, "HSE06": {"valence_band_top_eV": -0.67, "conduction_band_bottom_eV": 2.43}}, "host_static_permittivity_in_r²SCAN_principal_values": [10.3, 37.6, 60.6], "r²SCAN": {"moments_and_shares": "within VASP's atomic spheres", "nearest_atoms_of_the_replaced_atom_Å": {"O": [1.76, 1.81, 1.82, 1.99, 2.02, 2.18]}, "by_charge": {"+2": {"nearest_atoms_Å": {"O": [1.75, 1.76, 1.85, 1.9, 2.1, 2.12]}, "guest_off_its_site_Å": 0.42, "largest_move_of_a_host_atom_Å": 1.28, "the_cell's_moment_μB": 0, "highest_filled_orbital": {"eV": 0.07, "percent_on_the_guest": 0}, "lowest_empty_orbital": {"eV": 2.38, "percent_on_the_guest": 11}}, "0": {"no_atom_moved_in_this_functional": true, "nearest_atoms_Å": {"O": [1.78, 1.79, 2.0, 2.04, 2.21]}, "guest_off_its_site_Å": 0.04, "largest_move_of_a_host_atom_Å": 0.02, "the_cell's_moment_μB": 0, "highest_filled_orbital": {"eV": -0.13, "percent_on_the_guest": 0}, "lowest_empty_orbital": {"eV": 2.47, "percent_on_the_guest": 11}}, "-2": {"nearest_atoms_Å": {"O": [1.85, 1.88, 1.94, 1.97, 2.22]}, "guest_off_its_site_Å": 0.08, "largest_move_of_a_host_atom_Å": 0.11, "the_cell's_moment_μB": 2, "moment_on_the_guest_μB": 0.28, "highest_filled_orbital": {"eV": 1.92, "percent_on_the_guest": 1}, "lowest_empty_orbital": {"eV": 2.1, "percent_on_the_guest": 14}}}}, "HSE06": {"moments_and_shares": "Hirshfeld's and Voronoi's, in our DFT code", "nearest_atoms_of_the_replaced_atom_Å": {"O": [1.74, 1.8, 1.81, 1.98, 2.01, 2.18]}, "by_charge": {"+2": {"is_settled": false, "nearest_atoms_Å": {"O": [1.75, 1.83, 1.89, 2.07, 2.11]}, "guest_off_its_site_Å": 0.43, "largest_move_of_a_host_atom_Å": 1.3, "the_cell's_moment_μB": 0, "highest_filled_orbital": {"eV": 0.03, "percent_on_the_guest": 0}, "lowest_empty_orbital": {"eV": 3.43, "percent_on_the_guest": 9}}, "0": {"nearest_atoms_Å": {"O": [1.71, 1.77, 1.78, 2.0, 2.03, 2.21]}, "guest_off_its_site_Å": 0.03, "largest_move_of_a_host_atom_Å": 0.02, "the_cell's_moment_μB": 0, "highest_filled_orbital": {"eV": -0.12, "percent_on_the_guest": 0}, "lowest_empty_orbital": {"eV": 3.52, "percent_on_the_guest": 11}}, "-1": {"nearest_atoms_Å": {"O": [1.71, 1.86, 1.87, 1.96, 1.96, 2.23]}, "guest_off_its_site_Å": 0.07, "largest_move_of_a_host_atom_Å": 0.11, "the_cell's_moment_μB": 1, "moment_on_the_guest_μB": 0.44, "highest_filled_orbital": {"eV": 2.27, "percent_on_the_guest": 29}, "lowest_empty_orbital": {"eV": 3.27, "percent_on_the_guest": 12}}, "-2": {"is_settled": false, "nearest_atoms_Å": {"O": [1.7, 1.88, 1.9, 1.94, 1.96, 2.19]}, "guest_off_its_site_Å": 0.1, "largest_move_of_a_host_atom_Å": 0.13, "the_cell's_moment_μB": 2, "moment_on_the_guest_μB": 0.48, "highest_filled_orbital": {"eV": 2.38, "percent_on_the_guest": 0}, "lowest_empty_orbital": {"eV": 3.04, "percent_on_the_guest": 12}}}}, "DD-RSH-CAM": {"moments_and_shares": "Hirshfeld's and Voronoi's, in our DFT code", "nearest_atoms_of_the_replaced_atom_Å": {"O": [1.79, 1.8, 1.97, 1.99]}, "by_charge": {"+2": {"is_settled": false, "nearest_atoms_Å": {"O": [1.71, 1.74, 1.81, 1.87, 2.04, 2.1]}, "guest_off_its_site_Å": 0.44, "largest_move_of_a_host_atom_Å": 1.33, "the_cell's_moment_μB": 0, "highest_filled_orbital": {"eV": -0.03, "percent_on_the_guest": 0}, "lowest_empty_orbital": {"eV": 4.19, "percent_on_the_guest": 8}}, "0": {"nearest_atoms_Å": {"O": [1.7, 1.76, 1.77, 1.98, 2.02]}, "guest_off_its_site_Å": 0.03, "largest_move_of_a_host_atom_Å": 0.02, "the_cell's_moment_μB": 0, "highest_filled_orbital": {"eV": -0.16, "percent_on_the_guest": 0}, "lowest_empty_orbital": {"eV": 4.28, "percent_on_the_guest": 11}}, "-1": {"nearest_atoms_Å": {"O": [1.69, 1.88, 1.89, 1.96, 1.96]}, "guest_off_its_site_Å": 0.07, "largest_move_of_a_host_atom_Å": 0.14, "the_cell's_moment_μB": 1, "moment_on_the_guest_μB": 0.63, "highest_filled_orbital": {"eV": 1.97, "percent_on_the_guest": 40}, "lowest_empty_orbital": {"eV": 4.03, "percent_on_the_guest": 11}}, "-2": {"nearest_atoms_Å": {"O": [1.68, 1.89, 1.91, 1.94, 1.96]}, "guest_off_its_site_Å": 0.09, "largest_move_of_a_host_atom_Å": 0.12, "the_cell's_moment_μB": 2, "moment_on_the_guest_μB": 0.63, "highest_filled_orbital": {"eV": 2.56, "percent_on_the_guest": 0}, "lowest_empty_orbital": {"eV": 3.8, "percent_on_the_guest": 11}}}}}, "structure": {"host": {"relaxed_in": "r²SCAN", "relaxed_by": "our DFT code", "cell": {"a": 5.285, "b": 5.195, "c": 7.74, "beta": 91.36}, "sites": [["W", "4e", 0.2458, 0.2352, 0.2141], ["O", "4e", 0.0393, 0.5369, 0.2825], ["O", "4e", 0.2482, 0.1853, 0.494], ["O", "4e", 0.469, 0.5314, 0.7175]], "starting_structure": "a calculated one from the Materials Project"}, "defect_in_r²SCAN": {"supercell_vectors_Å": [[0.0, -10.39, 0.0], [10.571, 0.0, 0.012], [5.093, -5.195, 7.743]], "the_16_nearest_atoms_from_the_guest_by_charge_Å": {"+2": [["O", -1.48, -0.87, -0.29], ["O", 1.19, -1.19, -0.5], ["O", -0.04, -0.18, 1.84], ["O", -0.38, 1.4, -1.22], ["O", -0.92, 1.88, 0.08], ["O", 1.65, 1.28, 0.38], ["O", -1.07, -3.44, 0.07], ["W", 2.7, -2.42, 0.15], ["W", -0.06, 0.38, 3.63], ["W", -2.64, -2.52, 0.19], ["O", 2.61, -1.98, 1.84], ["W", 2.69, 2.69, 0.23], ["O", -0.95, -1.16, -3.54], ["O", -2.63, -2.11, 1.9], ["O", 3.79, -0.84, -0.38], ["O", -3.68, 1.34, 0.13]], "0": [["O", 0.07, 0.42, -1.67], ["O", -1.49, -0.99, 0.04], ["O", 1.19, -1.34, 0.06], ["O", -1.05, 1.62, 0.54], ["O", 1.53, 1.22, 0.57], ["O", -0.05, -0.24, 2.2], ["W", -2.58, 2.6, 0.57], ["W", -2.61, -2.59, 0.57], ["O", -0.99, -1.4, -3.31], ["O", -1.06, -3.56, 0.54], ["W", 2.67, 2.6, 0.58], ["W", 2.7, -2.59, 0.58], ["O", -2.56, 2.37, -1.59], ["O", 1.6, -1.03, -3.32], ["W", 0.11, 0.19, -3.86], ["W", -0.08, 0.19, 3.89]], "-2": [["O", 0.01, 0.36, -1.69], ["O", 1.15, -1.45, 0.02], ["O", -1.52, -1.11, 0.05], ["O", 1.46, 1.15, 0.54], ["O", -1.17, 1.49, 0.55], ["O", -0.05, -0.36, 2.19], ["W", -2.66, -2.56, 0.55], ["W", 2.63, -2.6, 0.56], ["W", 2.61, 2.61, 0.55], ["W", -2.64, 2.58, 0.55], ["O", -2.59, 2.25, -1.6], ["O", -1.06, -1.47, -3.35], ["O", 1.56, -1.11, -3.31], ["O", 2.68, 2.26, -1.59], ["W", 0.07, 0.01, -3.86], ["W", -0.13, 0.02, 3.89]]}}}, "notes": {"on all the methods": ["Charges from +2 to −2 were calculated, in a supercell of 64 atoms whose images lie 10.4 Å apart. There, at one mean-value k-point, away from Γ, VASP relaxed 86 defect structures with PBEsol, and then, with r²SCAN, the best at each charge that the defect held. A relaxation stops, often at its first step in the second functional, once it is predicted to gain under 4 meV more in the first or 8 meV in the second (16 after its first step), and that gain is counted. One that runs out of steps may have up to 50 meV left. The size correction (after Kumagai and Oba) uses a static permittivity of 10 to 61 by axis. Of the structures in PBEsol, 40 began from random distortions, at charges of +2, 0, −1 and −2, and 14 of these came to no usable end. Where PBEsol left other forms near the best there, the lowest few were relaxed in r²SCAN too. That stage found no clearly lower state that is counted. Afterwards the best structure was relaxed again in r²SCAN with another net moment: 2 μB at −2. Such starting structures were picked by the spins that a hybrid or a second code had found in a first pass, by close d orbitals, or by the next charge's new spin. That gave a lower state, in the first supercell by 0.44 eV at −2 (from 0 to 2 μB).", "An electron that might trap itself beside it wasn't sought.", "This Mo has no valence electron left to give once the defect's charge is 0, so at +2 the further holes are on the host's atoms.", "Only the nearest neighbours are listed, so longer bonds may be left out.", "Every value leaves out spin–orbit coupling, which in r²SCAN narrows the host's gap by 0.05 eV (2%).", "The host was relaxed with its symmetry kept. On a coarser k-mesh that both codes took, VASP's gap with the supercell's PAW files differs from our DFT code's in HSE06 by −0.182 eV (−5.9%), and in DD-RSH-CAM by −0.275 eV (−7.0%). The conduction-band bottom is set by our DFT code's gap, so depths below it from VASP's cells would change by as much against VASP's own.", "DD-RSH-CAM's share of exact exchange comes from the electronic permittivity in r²SCAN, and wasn't made self-consistent. Fitted to the screening in the random-phase approximation on r²SCAN's bands, its inverse range is 1.33 Å⁻¹.", "The search can still miss a lower structure. In 91 settled defects of a random sample, twelve further random starting structures at each charge that they held lowered the least energy at some Fermi level by over 0.1 eV in 11, in r²SCAN's first supercell. The median of those falls was 0.4 eV (17% of the gap), and the largest 1.9 eV. Counting unstable charges too, 27 of 424 states fell by over 0.1 eV. This record's values include no such further random structures.", "To scale any error here, 0.1 eV is 3.2% of this crystal's gap in HSE06. The tests and other runs of ours that the methods' notes cite mostly used earlier builds of the programs."], "on r²SCAN": ["Aligned by the mean electrostatic potential, HSE06's valence-band top lies 0.67 eV below r²SCAN's, and its conduction-band bottom 0.33 eV above r²SCAN's, whose gap is 2.10 eV with the supercell's settings. Unless it is said below, a deep level stays put while those edges move, so its depth changes by that edge's shift.", "With r²SCAN, VASP also relaxed the states that are stable or nearly so in a larger supercell, of 160 atoms whose images lie 13.9 Å apart, and corrected them likewise. That changed their energies by +0.02 eV at +2, −0.12 eV at +1, +0.01 eV at +1 with the hole trapped, 0.00 eV at 0, −0.21 eV at −1 and −0.26 eV at −2. The results include those changes, while the structures are the first cell's. Any other charge takes the change of the nearest one that was repeated without a trapped carrier. Counting from the valence-band top, the first cell alone gave (+2/0) at 0.65 eV.", "The level (+2/0) takes more than one electron at once (negative U), and there the charge +1 lies 0.21 eV higher with its hole self-trapped (and its self-interaction taken out). The level (0/−2) takes more than one electron at once (negative U), and there the charge −1 lies 0.15 eV higher. At a charge of −2 the electron has a wide orbital made of the band's own states, so that electron's energy is counted from the conduction-band bottom, and moves with it from r²SCAN to HSE06.", "At a charge of +2, it has 6 O at 1.75 to 2.12 Å, where W had 5 O at 1.75 to 2.00 Å, and lies 0.4 Å off the site, and one O atom has moved 1.3 Å off its site, and two O have formed a bond of 1.49 Å.", "The following capture's numbers are only for information, and aren't settled, since one of its two states is never stable. At a charge of +1 the defect can capture an electron from the conduction-band bottom, which frees 2.67 eV. The atoms then move, by 3.2 amu^½ Å in mass-weighted distance, and give 1.06 eV to phonons, so the emission peaks at 1.62 eV. That relaxation includes its change of +0.13 eV from the first supercell to the larger one in r²SCAN. Of the first supercell's 0.93 eV, 0.28 eV is the correction for the cell's size, mostly for the ions' polarisation beyond it. The motion and its forces are only those within the cell. By the forces that set off that motion, the phonons' mean energy is 60 meV, and so the Huang–Rhys factor is 18. That makes the band 0.59 eV wide at half its height in the cold, and 0.65 eV at 300 K. The two states' parabolas cross 0.62 eV up, which is the classical barrier to capture without light. Any error in HSE06's gap passes into these energies. This capture is at the level (+1/0), 0.43 eV above the valence-band top and 2.67 eV below the conduction-band bottom. That isn't among the levels above, since the state at a charge of +1 misses being stable by 0.21 eV where it comes nearest. In that state the hole traps itself. 57% of its orbital is on one O, with 19% in all on two more O nearby. The first O's bond to Mo, of 1.79 Å, lengthens by 0.20 Å, and its bond to W, of 2.02 Å, shortens by 0.01 Å.", "Where Mo has a partly filled d or f shell, its levels are less sure, since r²SCAN misplaces such a shell. That near the conduction-band bottom, and at so high a charge, (0/−2) may not lie in the gap at all, given the error of the correction for the cell's size.", "With the Fermi level at the valence-band top, the formation energy is −0.36 eV at a charge of +1. By these runs that charge is never stable.", "O₂ is taken as no richer than at 1000 K and 1 bar, and all else is at 0 K. With the Fermi level less than 0.61 eV above the valence-band top, or less than 0.20 eV below the conduction-band bottom, its energy is below zero, so it would form until it had pushed the Fermi level back.", "The level (+2/0) lies inside r²SCAN's own valence band, and would leave the gap if it moved with that edge to HSE06's. By this method, but for the move of the valence-band top to HSE06's, the last hole at a charge of +2 is bound hardly more deeply, if at all, than one that traps itself in the perfect crystal, which gains 0.39 eV with its self-interaction avoided. So it may belong or pass to the host, and that charge may not be stable. In such a compound of W, HSE06's gap may be too wide as well as too narrow, and the levels' depths err with it. The edges' error also passes into the formation energies of charged states, and of those with a shallow or localised carrier.", "The search didn't go past a charge of +2, at which two O are bonded to each other. Such a state can often take a further hole, so a higher charge may be stable.", "At a charge of +2, some of the holes are in a bond between the host's own O atoms. In r²SCAN the lowest such bond that we found in the perfect crystal, calculated likewise, has its own level (+2/0) 0.55 eV above the valence-band top. To move two of the defect's holes into one far away would cost 0.18 eV at +2.", "The chemical potentials rest on energies at 0 K in r²SCAN, by our DFT code, of the elements, the host and any competing phases, each relaxed within its symmetry and searched for lower magnetic states in small cells. Those phases were picked from lists of known and predicted crystals by earlier calculations and learned potentials' estimates, so one may have been missed. Unmeasured cells that seem to be only the host with a little of the guest weren't counted.", "The formation energy depends only on the difference between the two chemical potentials, and other pairs may give the same."], "on HSE06": ["Our DFT code then relaxed the perfect cell and seven of the defect's structures in HSE06, on the same lattice. The perfect cell's atoms moved by up to 0.07 Å, which gained 0.30 eV, and the defect's structures were given the same moves beforehand. The valence-band top and the gap of 3.17 eV are HSE06's by our DFT code for the crystal's own cell, whose atoms were relaxed likewise, but on a k-mesh and with its symmetry kept. That widened the gap by 0.06 eV.", "At a charge of +2, some of the holes are in a bond between the host's own O atoms. In HSE06 the lowest such bond that we found in the perfect crystal, calculated likewise, has its own level (+2/0) 0.67 eV above the valence-band top. The defect's state in HSE06 lies only 0.14 eV lower than it would with such holes in such bonds far away, so they are taken as the host's, and that method counts no charge from +2 up. Whether a charge more positive than 0 is stable isn't known.", "A carrier that is widely spread in r²SCAN isn't shown to be localised in the hybrid. Such an electron's level is less sure, and for interstitial 3d metals in Si has come out too shallow. The levels beside a charge of −2 aren't settled.", "At each structure's end our DFT code searched for a lower electronic state, with the net spin free. The atoms were held in that search, so it can miss a state that is lower only once they have moved. For the states that count it found none more than 0.03 eV lower.", "With r²SCAN, VASP also relaxed the states that are stable or nearly so in a larger supercell, of 160 atoms whose images lie 13.9 Å apart, and corrected them likewise. That changed their energies by +0.02 eV at +2, +0.01 eV at +1, 0.00 eV at 0, −0.21 eV at −1 and −0.26 eV at −2. HSE06 wasn't run in that cell, and its energies at those charges are given the same changes. Any other charge takes the change of the nearest one that was repeated without a trapped carrier. Where its own hole is spread and not trapped, that state takes the change of the one without it.", "As the Fermi level rises through the gap, the defect's charge seems to go from +2 to 0, then −1, then −2. (+2/0) isn't settled, and came out 0.74 eV above the valence-band top and 2.43 eV below the conduction-band bottom. It takes more than one electron at once (negative U), and there the charge +1 lies 0.25 eV higher. (0/−1) lies 2.69 eV above the valence-band top and 0.47 eV below the conduction-band bottom. (−1/−2) isn't settled, and came out 2.73 eV above the valence-band top and 0.43 eV below the conduction-band bottom.", "Counting from the valence-band top, the study from r²SCAN's energies, in HSE06's gap of 3.10 eV on r²SCAN's structure, has (+2/0) at 0.64 eV; (0/−2) at 2.87 eV.", "At a charge of 0, it has 5 O at 1.71 to 2.03 Å, where W had 5 O at 1.74 to 1.99 Å. At a charge of −1, with one unpaired electron and 41% of the atoms' spin on one Mo, it has 5 O at 1.71 to 1.96 Å, where W had 5 O at 1.74 to 1.99 Å. At a charge of −2, with two unpaired electrons, it has 5 O at 1.70 to 1.96 Å, where W had 5 O at 1.74 to 1.99 Å.", "The defect's own relaxation in HSE06 gained 0.07 eV at +2, 0.07 eV at +1, 0.01 eV at 0, 0.05 eV at −1 and 0.08 eV at −2.", "The following capture's numbers are only for information, and aren't settled, since one of its two states isn't counted as stable. At a charge of +2 the defect can capture an electron from the conduction-band bottom, which frees 2.18 eV. The atoms then move, by 8.5 amu^½ Å in mass-weighted distance, and give 2.37 eV to phonons, which is more than that, so it gives off no light. Of that relaxation, 0.19 eV is the correction for the cell's size, mostly for the ions' polarisation beyond it. The motion and its forces are only those within the cell. Any error in HSE06's gap passes into these energies. So this capture's relaxation may include a step from one well to another, which one pair of parabolas doesn't describe, and no phonon energy, Huang–Rhys factor, barrier or width is given. This capture is at the level (+2/+1), 0.99 eV above the valence-band top and 2.18 eV below the conduction-band bottom. That isn't among the levels above, since the state at a charge of +1 misses being stable by 0.25 eV where it comes nearest. In that state, with one unpaired electron and 71% of the atoms' spin on one O, it has 5 O at 1.70 to 2.04 Å, where W had 5 O at 1.74 to 1.99 Å.", "Where Mo has a partly filled d or f shell, its levels are less sure, since its starting structures and spins come from semilocal functionals, and a hybrid too can misplace such a shell.", "In such a compound of W, HSE06's gap may be too wide as well as too narrow, and the levels' depths err with it."], "on DD-RSH-CAM": ["Our DFT code then relaxed the perfect cell and seven of the defect's structures in DD-RSH-CAM, on the same lattice. The perfect cell's atoms moved by up to 0.16 Å, which gained 1.24 eV, and the defect's structures were given the same moves beforehand. The valence-band top and the gap of 3.86 eV are DD-RSH-CAM's by our DFT code for the crystal's own cell, whose atoms were relaxed likewise, but on a k-mesh and with its symmetry kept. That narrowed the gap by 0.04 eV. DD-RSH-CAM's share of exact exchange falls from 100% at short range to 19% at long range, which is the inverse of the crystal's electronic permittivity, and is half way between at 0.4 Å. Where a band edge is made of d levels whose shell isn't full, DD-RSH-CAM's gap can be far too wide: by 1 to 3 eV in the monoxides from MnO to NiO (Liu et al., 2020, J. Phys.: Condens. Matter 32, 015502). In our tests it is 0.7 eV too wide in TiO₂, whose shell is empty, and in LiCoO₂, whose cobalt has no moment, it is 6.5 eV where HSE06 gives 4.2.", "At a charge of +2, some of the holes are in a bond between the host's own O atoms. In DD-RSH-CAM the lowest such bond that we found in the perfect crystal, calculated likewise, has its own level (+2/0) 1.24 eV above the valence-band top. The defect's state in DD-RSH-CAM lies only 0.13 eV lower than it would with such holes in such bonds far away, so they are taken as the host's, and that method counts no charge from +2 up. Whether a charge more positive than 0 is stable isn't known.", "At each structure's end our DFT code searched for a lower electronic state, with the net spin free. The atoms were held in that search, so it can miss a state that is lower only once they have moved. For the states that count it found none more than 0.03 eV lower.", "With r²SCAN, VASP also relaxed the states that are stable or nearly so in a larger supercell, of 160 atoms whose images lie 13.9 Å apart, and corrected them likewise. That changed their energies by +0.02 eV at +2, +0.01 eV at +1, 0.00 eV at 0, −0.21 eV at −1 and −0.26 eV at −2. DD-RSH-CAM wasn't run in that cell, and its energies at those charges are given the same changes. Any other charge takes the change of the nearest one that was repeated without a trapped carrier. Where its own hole is spread and not trapped, that state takes the change of the one without it.", "As the Fermi level rises through the gap, the defect's charge seems to go from +2 to 0, then −1, then −2. (+2/0) isn't settled, and came out 1.30 eV above the valence-band top and 2.56 eV below the conduction-band bottom. It takes more than one electron at once, but there the charge +1 lies 0.02 eV higher, so near that a negative U isn't shown. (0/−1) lies 3.05 eV above the valence-band top and 0.81 eV below the conduction-band bottom. (−1/−2) lies 3.14 eV above the valence-band top and 0.72 eV below the conduction-band bottom.", "Counting from the valence-band top, the study from r²SCAN's energies, in HSE06's gap of 3.1 eV, has (+2/0) at 0.64 eV; (0/−2) at 2.87 eV. That puts (+2/0) 2.46 eV and (0/−2) 0.24 eV below HSE06's conduction-band bottom.", "At a charge of 0, it has 5 O at 1.70 to 2.02 Å, where W had 5 O at 1.72 to 1.98 Å. At a charge of −1, with one unpaired electron and 56% of the atoms' spin on one Mo, it has 5 O at 1.69 to 1.96 Å, where W had 5 O at 1.72 to 1.98 Å. At a charge of +2, it has 6 O at 1.71 to 2.10 Å, where W had 5 O at 1.72 to 1.98 Å, and lies 0.4 Å off the site, and one O atom has moved 1.3 Å off its site, and two O have formed a bond of 1.42 Å. At a charge of −2, with two unpaired electrons, it has 5 O at 1.68 to 1.96 Å, where W had 5 O at 1.72 to 1.98 Å.", "The defect's own relaxation in DD-RSH-CAM gained 0.21 eV at +2, 0.13 eV at +1, 0.01 eV at 0, 0.13 eV at −1 and 0.17 eV at −2.", "The following capture's numbers are only for information, and aren't settled, since one of its two states isn't counted as stable. At a charge of +2 the defect can capture an electron from the conduction-band bottom, which frees 2.54 eV. Its luminescence isn't settled, since a carrier has a wide orbital, which in so small a cell gains too much by exchange with itself, so these numbers are only for information. The atoms then move, by 8.6 amu^½ Å in mass-weighted distance, and give 2.54 eV to phonons, so the emission peaks at 0.00 eV. Of that relaxation, 0.17 eV is the correction for the cell's size, mostly for the ions' polarisation beyond it. The motion and its forces are only those within the cell. Any error in DD-RSH-CAM's gap passes into these energies. So this capture's relaxation may include a step from one well to another, which one pair of parabolas doesn't describe, and no phonon energy, Huang–Rhys factor, barrier or width is given. This capture is at the level (+2/+1), 1.32 eV above the valence-band top and 2.54 eV below the conduction-band bottom. That isn't among the levels above, since the state at a charge of +1 misses being stable by 0.02 eV where it comes nearest. In that state, with one unpaired electron and 71% of the atoms' spin on one O, it has 5 O at 1.68 to 2.04 Å, where W had 5 O at 1.72 to 1.98 Å, and lies 0.3 Å off the site.", "Where Mo has a partly filled d or f shell, its levels are less sure, since its starting structures and spins come from semilocal functionals, and a hybrid too can misplace such a shell.", "The charge −1 is stable by only 0.05 eV, which is within this method's error, so it may not be stable at all."]}, "run_times": ["HSE06 single point, with a search for lower states, in our DFT code, 2 runs (64 atoms): 381 to 390 s each on 8 vCPUs (AMD EPYC).", "HSE06 relaxation, with a search for lower states, in our DFT code, 8 runs (64 atoms): 168 to 1,010 s each on 8 vCPUs (AMD EPYC, Intel Xeon).", "HSE06 band edges of the host in our DFT code (16 atoms): 20 s on 16 vCPUs (AMD EPYC).", "HSE06 relaxation of the host's own cell in our DFT code (16 atoms): 77 s on 8 vCPUs (AMD EPYC).", "HSE06 band edges of the host in our DFT code (16 atoms): 58 s on 8 vCPUs (Intel Xeon).", "DD-RSH-CAM single point, with a search for lower states, in our DFT code, 2 runs (64 atoms): 540 to 758 s each on 8 vCPUs (AMD EPYC, Intel Xeon).", "DD-RSH-CAM relaxation, with a search for lower states, in our DFT code, 8 runs (64 atoms): 377 to 2,237 s each on 8 vCPUs (AMD EPYC, Intel Xeon).", "DD-RSH-CAM band edges of the host in our DFT code (16 atoms): 30 s on 16 vCPUs (AMD EPYC).", "DD-RSH-CAM relaxation of the host's own cell in our DFT code (16 atoms): 395 s on 8 vCPUs (Intel Xeon).", "DD-RSH-CAM band edges of the host in our DFT code (16 atoms): 154 s on 8 vCPUs (Intel Xeon).", "HSE06 single point of a reference in our DFT code, 2 runs (1 atoms): 19 to 21 s each on 8 vCPUs (AMD EPYC).", "r²SCAN single point, with a search for lower states, in our DFT code, 4 runs (64 atoms): 33 to 119 s each on 8 vCPUs (AMD EPYC, Intel Xeon).", "r²SCAN single point of a reference in our DFT code, 2 runs (1 atoms): 4 s each on 8 vCPUs (AMD EPYC)."]}